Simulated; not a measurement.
{"formula": "LiMgScBr6", "space_group": "P-31c", "property": "refractive index and optical absorption", "method": {"name": "r²SCAN+rVV10 by independent particles, moved to HSE06's gap, without excitons, local fields, phonons or spin–orbit coupling", "program": "dft", "known_error": "In our tests on 54 crystals with direct gaps over 1.2 eV, it missed the refractive index measured below the gap by 3% on average, while Abbe numbers were about a quarter too high, and absorption near the edge was often only half the measured."}, "notes": ["The onsets rest on HSE06's gap, which is too narrow in such halides, and leave out excitons, which lower a real edge and so take back part of that error. In our tests on five, that gap lay from 1.5 eV under the measured edge of absorption to 0.3 above it.", "The remaining notes are on the crystal's structure and ground state.", "The gap of a halide in r²SCAN+rVV10 is typically 25 to 35% too narrow, by our tests."], "caution": "Some of these results are doubtful; see the notes after them.", "structure": {"cell": {"a": 6.656, "c": 12.3}, "sites": [["Li", "2b", 0, 0, 0], ["Mg", "2c", "1/3", "2/3", 0.25], ["Sc", "2d", "2/3", "1/3", 0.25], ["Br", "12i", 0.0017, 0.3459, 0.6272]], "relaxed_in": "r²SCAN+rVV10", "starting_structure": "a calculated one from the Alexandria database"}, "values": {"refractive_index_at_long_wavelengths": 1.92, "electronic_permittivity": 3.68, "refractive_index_at_589_nm": 1.97, "refractive_index_at_589_nm_by_polarisation": {"across c": 1.98, "along c": 1.96}, "birefringence_at_long_wavelengths": 0.014, "birefringence_at_589_nm": 0.015, "abbe_number": 24, "onset_of_direct_absorption_at_1_per_μm_eV": 4.38, "onset_above_band_gap_eV": 0.1, "onset_of_direct_absorption_at_10_per_μm_eV": 4.52, "direct_absorption_at_589_nm_per_μm": 0, "efficiency_of_an_ideal_solar_cell_0.5_μm_thick_by_direct_absorption_percent": 0.0}, "ground_state": {"method": "r²SCAN+rVV10", "program": "dft", "energy_above_hull_meV_per_atom": 23, "magnetic_order": "none"}, "notes_on_the_results": {"notes": ["Every transition is moved up by 0.96 eV, which makes the least direct gap 4.37 eV, as in HSE06. The band gap in HSE06 is 4.28 eV, and without phonons nothing is absorbed between the two.", "The transition across r²SCAN+rVV10's least direct gap, at Γ, is weak: its Kane energy 2|p|²/m is 0.29 eV, as a mean over polarisations (0.00 across c and 0.87 along c). That is summed over the 2 transitions within about 0.03 eV of the lowest. The first transition at that point whose mean Kane energy is 1 eV or more lies 0.38 eV higher.", "The polarisations' onsets lie close together: their spread, from where one reaches 1 per μm to where all do, is 0.01 eV.", "Up to 11 eV, the mean ε₂, smoothed by 0.1 eV, has 5 peaks, of which the lowest in energy and the most prominent are 2.9 at 4.7 eV, 2.8 at 5.4 eV, 3.2 at 6.7 eV and 5.6 at 10.2 eV.", "Spin–orbit coupling, which is left out, narrows the least direct gap by 0.13 eV, and may move the onsets by as much."]}, "run_times": {"this_property": ["HSE06 single point with band energies (18 atoms, 12 k-points, bands at 2 k-points): 18 s on 16 vCPUs (Intel Xeon).", "r²SCAN+rVV10 single point with independent-particle optics (18 atoms, 48 k-points, 161 bands, k·p interpolation between the k-points): 2.6 min on 4 vCPUs (Intel Xeon).", "r²SCAN+rVV10 single point with independent-particle optics (18 atoms, 48 k-points, 1 k-point for the optics, 47 empty bands): 71 s on 4 vCPUs (Intel Xeon).", "Together these used 20 vCPU-minutes."]}}